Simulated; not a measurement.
{"formula": "Ti2ReOs", "space_group": "Fm-3m", "property": "Bader charges", "method": {"name": "r²SCAN, with Bader's analysis of the density", "program": "our DFT code", "known_error": "In our tests on over 100 crystals, our DFT code's and VASP's mean charges of an element differed by 0.01 e in the median, and by about 0.3 e at most, in perchlorates, where our DFT code's match a calculation with all the electrons."}, "notes": ["A Bader charge is not an oxidation state: in a salt it's usually smaller, and in an alloy it also counts how the atoms share the space.", "Our own script averages the atoms' charges, and gives any maximum of the density on a bond between two like atoms of a non-metal or metalloid to those atoms.", "Electrons between the atoms, as in an electride, count as an atom's unless the density has a maximum there.", "The values leave out spin–orbit coupling."], "structure": {"cell": {"a": 6.182}, "sites": [["Ti", "8c", 0.25, 0.25, 0.25], ["Re", "4a", 0, 0, 0], ["Os", "4b", 0.5, 0.5, 0.5]], "relaxed_in": "r²SCAN", "starting_structure": "a calculated one from the Materials Project"}, "values": {"mean_charges_e": {"Ti": 1.43, "Re": -1.18, "Os": -1.68}, "mean_basin_volumes_Å3": {"Ti": 8.8, "Re": 20.2, "Os": 21.3}}, "ground_state": {"method": "r²SCAN", "program": "our DFT code", "energy_above_hull_meV_per_atom": 22, "magnetic_order": "none"}, "run_times": {"this_property": ["Our DFT code, r²SCAN single point with Bader charges (4 atoms, 15×15×15 k-mesh): 8 s on 4 vCPUs (AMD EPYC)."]}}